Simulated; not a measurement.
{"formula": "Ba2ZnO2F2", "space_group": "I4/mmm", "property": "electric field gradients and quadrupole couplings", "method": {"name": "r²SCAN", "program": "dft", "known_error": "In our tests on 74 crystals, 83 quadrupole couplings of various elements lay typically 10% from the measured ones, and within 25% four times in five, though small ones can be far off."}, "notes": ["The gradients are for atoms at rest. Vzz is the tensor's principal value of largest size. A coupling is the size of eQVzz/h, for the isotope's tabulated quadrupole moment Q (Stone, IAEA, INDC(NDS)-0833, 2021).", "The remaining notes are on the crystal's structure and ground state.", "The gap of an oxide of Zn, Cd, In or tetravalent Sn in r²SCAN is often half the real one."], "values": {"sites": {"Ba": {"Vzz_1e21_V_per_m2": -8.88, "asymmetry": 0.0, "isotope": "137Ba", "quadrupole_coupling_size_MHz": 50.7, "highest_NQR_line_MHz": 25.3}, "Zn": {"Vzz_1e21_V_per_m2": 15.8, "asymmetry": 0.0, "Vzz_axis": "along c", "isotope": "67Zn", "quadrupole_coupling_size_MHz": 46.5, "highest_NQR_line_MHz": 14.0}, "O": {"Vzz_1e21_V_per_m2": 6.1, "asymmetry": 0.63, "isotope": "17O", "quadrupole_coupling_size_MHz": 3.77, "highest_NQR_line_MHz": 1.06}, "F": {"Vzz_1e21_V_per_m2": 0.121, "asymmetry": 0.0}}}, "structure": {"cell": {"a": 4.046, "c": 14.025}, "sites": [["Ba", "4e", 0, 0, 0.3725], ["Zn", "2a", 0, 0, 0], ["O", "4c", 0, 0.5, 0], ["F", "4e", 0, 0, 0.1774]], "relaxed_in": "r²SCAN", "starting_structure": "a calculated one from the Alexandria database"}, "ground_state": {"method": "r²SCAN", "program": "dft", "energy_above_hull_meV_per_atom": 66, "magnetic_order": "none"}, "run_times": {"this_property": ["r²SCAN single point with electric field gradients (7 atoms, 400 k-points): 9 s on 4 vCPUs (AMD EPYC)."]}}